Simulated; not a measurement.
{"formula": "Rb2BiNpSe4", "space_group": "P2/m", "property": "effective masses", "method": {"name": "r²SCAN+rVV10 without spin–orbit coupling or phonons, as the bare bands' conductivity masses, averaged over each edge's carriers at 300 K", "program": "The DFT code and BoltzTraP2 26.3.1"}, "notes": ["A carrier's mass is the harmonic mean over directions.", "The distance to the next band is the least at one k-point, among the states within 0.1 eV of the edge.", "The moments are held in their order, which a real crystal may have lost at 300 K. Another order, even of nearly the same energy, can halve or double a heavy mass.", "Values are capped at 50 mₑ. A heavier mass is only rough, and the interpolation's noise can make it far too light.", "The magnetic cell is 4 times as large as the crystal's primitive cell. That folds the bands, so the next band can be the same one, brought from another wavevector.", "In reality an actinide's 5f bands are much changed by spin–orbit coupling and by correlation, which are left out, so the figures for any edge that is made of them are only a rough guide.", "The remaining notes are on the crystal's structure and ground state.", "A partly filled 5f shell has several states in r²SCAN, and a calculation can end in one that is up to 0.1 eV per atom above the lowest, with another gap and another ranking of the magnetic orders.", "The ground state's moments on neptunium are the spins alone, without the orbital moments that spin–orbit coupling brings. The real moments on neptunium, and their order, may be quite different, or they may vanish.", "r²SCAN puts the filled 5f levels of neptunium too high and the empty ones too low, so the real gap may be much wider than r²SCAN's.", "The ground state's band edges weren't searched for again with spin–orbit coupling, so its gap with that may be too wide. The ground state's two gaps alone don't show whether spin–orbit coupling has inverted the bands.", "With spin–orbit coupling a gap in r²SCAN+rVV10 is usually too narrow, unless the bands are inverted, so it needn't be nearer the real one than the gap without.", "r²SCAN+rVV10 can choose the wrong magnetic order, or give one to a crystal that really has none."], "caution": "Some of these results are doubtful; see the notes after them.", "structure": {"cell": {"a": 7.485, "b": 4.313, "c": 8.287, "beta": 107.48}, "sites": [["Rb", "1a", 0, 0, 0], ["Rb", "1e", 0.5, 0.5, 0], ["Bi", "1f", 0, 0.5, 0.5], ["Np", "1g", 0.5, 0, 0.5], ["Se", "2m", 0.2355, 0, 0.7049], ["Se", "2n", 0.2668, 0.5, 0.2977]], "relaxed_in": "r²SCAN+rVV10", "starting_structure": "a calculated one from the Alexandria database"}, "values": {"electron_mass_mₑ": 0.37, "electron_masses_by_direction_mₑ": {"along b": 0.18, "at 17° from [101]": 0.62, "at 10° from [10−1]": 1.2}, "electron_density_of_states_mass_mₑ": 0.59, "effective_density_of_conduction_states_at_300_K_per_cm3": 1.1e+19, "distance_to_the_next_conduction_band_of_its_spin_eV": 0.11, "hole_mass_mₑ": 16, "hole_masses_by_direction_mₑ": {"along b": 6.7, "at 11° from c": 38, "at 11° from the normal to the bc plane": "over 50"}, "hole_density_of_states_mass_mₑ": 19, "effective_density_of_valence_states_at_300_K_per_cm3": 2.1e+21, "distance_to_the_next_valence_band_of_its_spin_eV": 0.0}, "ground_state": {"method": "r²SCAN+rVV10", "program": "dft", "energy_above_hull_meV_per_atom": 0, "magnetic_order": "antiferromagnetic"}, "notes_on_the_results": {"notes": ["Spin–orbit coupling, which is left out, takes much of r²SCAN+rVV10's gap, so the real masses may be far from these, and even several times lighter.", "Holes: 6.70 mₑ along b, 37.6 at 11° from c and 120 at 11° from the normal to the bc plane, with a harmonic mean of 16.3. Their density-of-states mass, with all bands and valleys, is 18.8 mₑ. At the edge's own wavevector, the next band of its spin lies 0.02 eV lower. Among the states within 0.1 eV of the edge, that vertical distance falls to zero.", "The gap of these bands, 1.04 eV, is well under HSE06's, 1.93, so a light band's mass is probably too light."], "on_the_method": {"known_error": "We have no test on magnets or on bands as narrow as its holes', whose masses depend strongly on the functional, and whose real carriers often hop as small polarons."}}, "run_times": {"this_property": ["r²SCAN+rVV10 single point with band energies, 7 runs (32 atoms, 48 k-points, spin-polarised): from 22 min (bands at 21 k-points) to 69 min (bands at 320 k-points) on 16 vCPUs (Intel Xeon), summing to 5.3 h.", "BoltzTraP2, band interpolation and Boltzmann transport (32 atoms, 20 bands, 653 irreducible k-points): 18 s on 4 vCPUs (AMD EPYC).", "Together these used 85 vCPU-hours."]}}